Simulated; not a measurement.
{"formula": "Sr2MgBi2", "space_group": "Cmc2_1", "property": "effective masses", "method": {"name": "r²SCAN+rVV10 without spin–orbit coupling or phonons, as the bare bands' conductivity masses, averaged over each edge's carriers at 300 K", "program": "The DFT code and BoltzTraP2 26.3.1", "known_error": "In our tests on two lead chalcogenides, of whose gaps spin–orbit coupling takes much, masses without it were about four times the measured ones or more."}, "notes": ["A carrier's mass is the harmonic mean over directions.", "The distance to the next band is the least at one k-point, among the states within 0.1 eV of the edge.", "Coordinates of k are in the reciprocal axes of the conventional cell.", "The remaining notes are on the crystal's structure and ground state.", "The ground state's two gaps alone don't show whether spin–orbit coupling has inverted the bands.", "Without spin–orbit coupling, the gap in r²SCAN+rVV10 of a compound of Pb, Bi or Po can be far wider than the real one, as it is in PbTe and Bi₂Te₃.", "With spin–orbit coupling a gap in r²SCAN+rVV10 is usually too narrow, unless the bands are inverted, so it needn't be nearer the real one than the gap without."], "caution": "Some of these results are doubtful; see the notes after them.", "values": {"electron_mass_mₑ": 0.22, "electron_masses_by_direction_mₑ": {"along a": 0.13, "along c": 0.31, "along b": 0.37}, "electron_density_of_states_mass_mₑ": 0.31, "effective_density_of_conduction_states_at_300_K_per_cm3": 4.3e+18, "conduction_bottom_at": "Γ", "distance_to_the_next_conduction_band_eV": 0.46, "hole_mass_mₑ": 0.55, "hole_masses_by_direction_mₑ": {"along c": 0.34, "along b": 0.66, "along a": 0.95}, "hole_density_of_states_mass_mₑ": 0.83, "effective_density_of_valence_states_at_300_K_per_cm3": 1.9e+19, "valence_top_at": "Γ", "distance_to_the_next_valence_band_eV": 0.01}, "structure": {"cell": {"a": 4.862, "b": 18.159, "c": 7.985}, "sites": [["Sr", "4a", 0, 0.0268, 0], ["Sr", "4a", 0, 0.2021, 0.3256], ["Mg", "4a", 0, 0.4047, 0.158], ["Bi", "4a", 0, 0.1725, 0.7499], ["Bi", "4a", 0, 0.4345, 0.7861]], "relaxed_in": "r²SCAN+rVV10", "starting_structure": "a calculated one from the Open Quantum Materials Database"}, "ground_state": {"method": "r²SCAN+rVV10", "program": "dft", "energy_above_hull_meV_per_atom": 0, "magnetic_order": "none"}, "notes_on_the_results": {"notes": ["Spin–orbit coupling, which is left out, takes much of HSE06's gap, so the real masses may be far from these, and even several times lighter.", "Spin–orbit coupling may invert these bands, which would make these masses false.", "With spin–orbit coupling the conduction bottom is at a point near k = (0.01, 0.99, 0), so the electrons' masses may differ from these."]}, "run_times": {"this_property": ["r²SCAN+rVV10 single point with band energies, 6 runs (10 atoms, 60 k-points): from 13 s (bands at 37 k-points) to 37 s (bands at 320 k-points) on 16 vCPUs (AMD EPYC), summing to 2.6 min.", "r²SCAN+rVV10 single point with band energies (10 atoms, 60 k-points, bands at 1 k-point): 22 s on 4 vCPUs (AMD EPYC).", "BoltzTraP2, band interpolation and Boltzmann transport (10 atoms, 5 bands, 612 irreducible k-points): 15 s on 4 vCPUs (AMD EPYC).", "Together these used 44 vCPU-minutes."]}}